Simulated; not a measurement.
{"formula": "CrMnFeAs", "space_group": "F-43m", "property": "magnetic ground state among collinear orders", "method": {"name": "r²SCAN", "program": "dft", "known_error": "On metals of V to Ni other than oxides and halides in our tests, it told rightly whether a magnet has a net moment or is an antiferromagnet in 82 of 96, made strong magnets' net moments 14% too large on average, and gave moments to 13 of 22 that have no magnetic order. Its competing phases and elements may have used any of our builds. Put on one zero, their energies agreed within 0.13 meV per atom in nine of ten, but about one magnetic run in fifty ended in another state."}, "notes": ["The moments are spins alone, and a site's is that within a sphere whose radius is about 0.4 of its atom's shortest bond.", "The polarisation is averaged over about 0.1 eV.", "Moments that are too large can reverse the polarisation's sign, as they do in iron.", "r²SCAN puts the magnetic metals Cr, Fe and Co too low in energy beside many of their compounds, so one that has been made can seem unstable, most of all where that element is among its competing phases.", "In our tests r²SCAN made most magnetic metals' net moments too large, a few by over half. A weak moment can be several times too large, and even a large one may not be real."], "caution": "Some of these results are doubtful; see the notes after them.", "values": {"magnetic_order": "ferrimagnetic", "kind_of_order_is_decided_in_this_method": true, "net_moment_μB_per_formula_unit": 1.98, "magnetisation_T": 0.45, "site_moments_μB": {"Cr": -2.76, "Mn": 3.38, "Fe": 1.5, "As": 0.08}, "spin_polarisation_at_fermi_level_percent": 93, "list_of_orders": [{"order": "the ground state's order (spins opposed in all of the Cr–Mn pairs at 2.55 Å, none of the Fe–Mn pairs at 2.55 Å and all of the Cr–Fe pairs at 2.94 Å)", "energy_meV_per_magnetic_atom": 0}, {"order": "spins opposed in 3/4 of the Cr–Mn pairs at 2.55 Å, 1/4 of the Fe–Mn pairs at 2.55 Å and half of the Cr–Fe pairs at 2.94 Å (2.3 μB on Fe)", "energy_meV_per_magnetic_atom": 102}, {"order": "Cr and Fe opposed to Mn (spins opposed in all of the Cr–Mn pairs at 2.55 Å, all of the Fe–Mn pairs at 2.55 Å and none of the Cr–Fe pairs at 2.94 Å) (2.5 μB on Fe)", "energy_meV_per_magnetic_atom": 197}]}, "structure": {"cell": {"a": 5.883}, "sites": [["Cr", "4a", 0, 0, 0], ["Mn", "4c", 0.25, 0.25, 0.25], ["Fe", "4b", 0.5, 0.5, 0.5], ["As", "4d", 0.75, 0.75, 0.75]], "relaxed_in": "r²SCAN", "starting_structure": "a calculated one from the Open Quantum Materials Database"}, "ground_state": {"method": "r²SCAN", "program": "dft", "energy_above_hull_meV_per_atom": 235}, "notes_on_the_results": {"notes": ["By their coarse meshes of k-points, the list's energies can be several meV off.", "Spins are opposed in all of the Cr–Mn pairs at 2.55 Å and in none of the Fe–Mn pairs at 2.55 Å.", "This is the lowest state found from 15 collinear starts. The list's distances and energies, per Cr or Mn or Fe atom, are from rougher runs with fewer k-points, on the structure relaxed from parallel spins. Some spins of a parallel start turned over by themselves, so there is no relaxed parallel state to compare with. The list leaves out further states, from +200 up."]}}